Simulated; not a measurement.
{"formula": "SrMgF4", "space_group": "Cmcm", "property": "Seebeck coefficient against doping and temperature", "of": {"carriers": "electrons"}, "method": {"name": "Boltzmann equation at a constant relaxation time, on r²SCAN's bands with spin–orbit coupling", "program": "The DFT code and BoltzTraP2 26.3.1", "known_error": "In our only tests with gaps over 1 eV in r²SCAN, on three oxides and TiCoSb, whose gaps reach 2.2 eV, it fell short of all 14 measured coefficients, typically by a third."}, "notes": ["BoltzTraP2 interpolated the bands from 131 k-points that symmetry leaves distinct, and misses further points near the edges by about 1 meV.", "Each mass is that of one parabolic band with as many electrons and the same conductivity or Seebeck coefficient.", "The values without an axis are for grains of all orientations side by side.", "While one sign of carrier conducts, the coefficient depends on how the relaxation time changes with energy, and not on its length. The second set of values has scattering in proportion to the density of states, which in doped crystals missed measurements by more, nearly always falling short, and sometimes had the wrong sign.", "The highest power factor is sought among the dopings of 10¹⁷ to 10²¹ per cm³ that give the coefficient the carriers' own sign, and leave the Fermi level within 0.5 eV of the gap.", "Doping only moves the Fermi level in the static crystal's bands, which is crude at 10²¹ per cm³. Phonon drag and polarons are left out, and whether the crystal can be so doped or so heated isn't calculated.", "The remaining notes are on the crystal's structure and ground state.", "A real form can lie above another if it is made at high pressure or temperature. DFT can also misrank two forms, as r²SCAN puts rutile above anatase, and hcp Co above bcc.", "The gap of a halide in r²SCAN is typically 25 to 35% too narrow, by our tests."], "caution": "Some of these results are doubtful; see the notes after them.", "values": {"net_doping_per_cm3": [1e+18, 1e+19, 1e+20, 1e+21], "seebeck_coefficient_microvolt_per_K": {"300 K": [-424, -232, -79, null], "600 K": [-514, -318, -139, null], "900 K": [-567, -370, -183, null]}, "seebeck_coefficient_with_scattering_by_density_of_states_microvolt_per_K": {"300 K": [-374, -188, -52, null], "600 K": [-465, -271, -101, null], "900 K": [-517, -321, -139, null]}, "seebeck_coefficient_by_axis_microvolt_per_K": {"a": {"300 K": [-424, -232, -79, null], "600 K": [-514, -318, -140, null], "900 K": [-568, -371, -184, null]}, "b": {"300 K": [-424, -232, -79, null], "600 K": [-514, -318, -139, null], "900 K": [-566, -369, -182, null]}, "c": {"300 K": [-424, -232, -79, null], "600 K": [-514, -318, -139, null], "900 K": [-567, -370, -183, null]}}, "conductivity_over_relaxation_time_1e18_per_ohm_m_s": {"300 K": [0.048, 0.48, 4.6, null], "600 K": [0.046, 0.46, 4.5, null], "900 K": [0.045, 0.45, 4.4, null]}, "conductivity_over_relaxation_time_by_axis_1e18_per_ohm_m_s": {"a": {"300 K": [0.045, 0.44, 4.3, null], "600 K": [0.043, 0.43, 4.2, null], "900 K": [0.042, 0.42, 4.2, null]}, "b": {"300 K": [0.053, 0.52, 5.1, null], "600 K": [0.051, 0.51, 5.0, null], "900 K": [0.05, 0.5, 4.8, null]}, "c": {"300 K": [0.046, 0.46, 4.4, null], "600 K": [0.045, 0.45, 4.4, null], "900 K": [0.044, 0.43, 4.3, null]}}, "fermi_level_above_the_conduction_band_bottom_eV": {"300 K": [-0.06, 0.0, 0.13, null], "600 K": [-0.18, -0.06, 0.11, null], "900 K": [-0.32, -0.13, 0.08, null]}, "conductivity_mass_in_electron_masses": {"300 K": [0.59, 0.59, 0.61, null], "600 K": [0.61, 0.61, 0.62, null], "900 K": [0.62, 0.62, 0.64, null]}, "seebeck_mass_in_electron_masses": {"300 K": [0.58, 0.58, 0.59, null], "600 K": [0.59, 0.59, 0.59, null], "900 K": [0.59, 0.59, 0.59, null]}, "highest_power_factor_over_relaxation_time_1e10_W_per_m_K2_s": {"300 K": 3.2, "600 K": 8.8, "900 K": 16}, "doping_at_that_power_factor_per_cm3": {"300 K": 4e+19, "600 K": 1e+20, "900 K": 2e+20}, "seebeck_coefficient_at_that_power_factor_microvolt_per_K": {"300 K": -130, "600 K": -134, "900 K": -137}, "gap_of_these_bands_eV": 7.36}, "structure": {"cell": {"a": 4.031, "b": 14.581, "c": 5.511}, "sites": [["Sr", "4c", 0, 0.3358, 0.25], ["Mg", "4c", 0, 0.0904, 0.25], ["F", "4a", 0, 0, 0], ["F", "4c", 0, 0.6, 0.25], ["F", "8f", 0, 0.1873, 0.0014]], "relaxed_in": "r²SCAN", "starting_structure": "a calculated one from the Materials Project"}, "ground_state": {"method": "r²SCAN", "program": "dft", "energy_above_hull_meV_per_atom": 54, "magnetic_order": "none"}, "notes_on_the_results": {"notes": ["The bands have a gap of 7.36 eV, against a gap of 7.36 eV without spin–orbit coupling.", "Within 0.3 eV of their bottom, the conduction bands have minima at Γ (one valley).", "A null Seebeck coefficient at one doping is where the Fermi level would lie over 0.5 eV beyond the gap, which wasn't calculated.", "The remaining notes are on the crystal's structure and ground state.", "Another structure of this formula, a measured one (COD 2012071) in space group P2_1, lies 38 meV per atom below the crystal."]}, "run_times": {"this_property": ["r²SCAN+SOC single point with band energies, 3 runs (12 atoms, 60 k-points): from 10 s (bands at 29 k-points) to 17 s (bands at 91 k-points) on 16 vCPUs (AMD EPYC), summing to 40 s.", "BoltzTraP2, band interpolation and Boltzmann transport (12 atoms, 15 bands, 131 irreducible k-points): 8 s on 4 vCPUs (AMD EPYC).", "BoltzTraP2, band interpolation and search for valleys (12 atoms, 15 bands, 131 irreducible k-points): 3 s on 4 vCPUs (AMD EPYC).", "Together these used 11 vCPU-minutes."]}}